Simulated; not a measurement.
{"formula": "CsRb2Cl3", "space_group": "P-3m1", "property": "band gap", "method": {"name": "HSE06, without phonons or spin–orbit coupling, but for the values that name the coupling", "program": "dft"}, "values": {"band_gap_eV": 6.31, "gap_type": "direct", "valence_top_at": "Γ", "conduction_bottom_at": "Γ", "least_direct_gap_eV": 6.31, "band_gap_with_spin_orbit_eV": 6.27}, "structure": {"cell": {"a": 4.703, "c": 11.615}, "sites": [["Cs", "1a", 0, 0, 0], ["Rb", "2d", "1/3", "2/3", 0.3406], ["Cl", "1b", 0, 0, 0.5], ["Cl", "2d", "1/3", "2/3", 0.8186]], "relaxed_in": "r²SCAN+rVV10", "starting_structure": "a calculated one from the Open Quantum Materials Database"}, "ground_state": {"method": "r²SCAN+rVV10", "program": "dft", "energy_above_hull_meV_per_atom": 19, "band_gap_eV": 5.49, "magnetic_order": "none"}, "notes_on_the_results": {"notes": ["The gap with spin–orbit coupling is HSE06's, less the 0.04 eV that the coupling takes from the gap in r²SCAN on this structure."], "on_the_method": {"known_error": "In our tests on 19 halides to which it gave over 6 eV, HSE06 was 2 eV narrower than the measured gap on average."}}, "run_times": {"this_property": ["HSE06 single point with band energies (6 atoms, 36 k-points, bands at 3 k-points): 11 s on 16 vCPUs (AMD EPYC).", "r²SCAN single point, 2 runs (6 atoms): 7 s (50 k-points) and 7 s (243 k-points) on 4 vCPUs (AMD EPYC).", "r²SCAN single point with band energies, 2 runs (6 atoms, 50 k-points): 5 s (bands at 3 k-points) and 10 s (bands at 51 k-points) on 4 vCPUs (AMD EPYC).", "r²SCAN+SOC single point with band energies (6 atoms, 50 k-points, with a search for the band edges over many further k-points): 6 s on 16 vCPUs (AMD EPYC).", "Together these used 6.5 vCPU-minutes.", "Of these, the runs added for a study of the band edges with spin–orbit coupling (methods run: r²SCAN, r²SCAN+SOC) used 3.5 vCPU-minutes.", "A calculation may also rest on runs that weren't added for it."]}}